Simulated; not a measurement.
{"material": "amorphous Co₈₄Zr₁₆", "nominal_atomic_percent": {"Co": 84.0, "Zr": 16.0}, "how_its_cells_were_made": "The learned potential PET-OMat-S 1.0 cooled 4 melts of about 100 atoms (starting temperature 1600 to 1900 K) at 13 to 15 K/ps, with its pressure corrected to DFT's, to 45% of their starting temperature, and then to 300 K in a few ps. VASP, in r²SCAN at one k-point, with collinear spin from a ferromagnetic start, then relaxed each glass's atoms and volume at 0 K. So fast a quench leaves more disorder than a real glass has, and the composition may really crystallise or unmix.", "cell": "Number 3 of 4. One cell's values scatter about the glass's.", "atoms_in_the_cell": {"Co": 84, "Zr": 16}, "structure": {"method": "A learned potential's quench, relaxed in r²SCAN by VASP.", "cubic_cell_side_angstrom": 10.803, "positions_angstrom": {"Co": [[2.2, 0.85, 7.47], [8.92, 0.25, 4.15], [6.08, 3.09, 9.86], [10.1, 4.99, 3.9], [9.46, 5.99, 9.26], [5.05, 9.0, 0.38], [5.53, 3.25, 3.25], [5.77, 2.39, 5.87], [4.7, 6.83, 4.25], [8.72, 6.9, 4.09], [0.38, 5.45, 1.22], [7.77, 9.02, 4.62], [3.0, 10.41, 5.02], [10.58, 7.31, 2.58], [7.82, 3.66, 2.67], [2.98, 8.24, 4.42], [5.56, 6.63, 0.82], [0.59, 6.7, 7.58], [3.7, 7.57, 2.03], [4.07, 3.14, 0.9], [10.14, 7.64, 0.05], [3.4, 7.39, 10.47], [3.16, 1.96, 5.39], [10.65, 10.32, 8.62], [6.16, 4.41, 1.08], [6.02, 4.15, 7.65], [2.96, 7.19, 8.22], [10.66, 1.71, 7.84], [3.64, 9.37, 8.97], [8.51, 1.29, 1.94], [6.3, 10.15, 9.29], [6.95, 0.18, 5.64], [4.42, 5.23, 2.46], [9.38, 10.19, 6.44], [8.54, 1.75, 6.16], [9.51, 5.6, 6.57], [0.31, 7.1, 5.01], [7.08, 5.38, 9.86], [2.65, 6.62, 5.97], [6.34, 2.01, 1.36], [8.24, 3.35, 0.32], [10.19, 9.12, 4.45], [5.18, 6.25, 7.04], [4.08, 2.72, 7.71], [2.13, 0.98, 0.94], [5.39, 9.24, 4.77], [4.24, 8.31, 6.57], [2.41, 1.11, 3.26], [4.87, 0.95, 4.19], [0.11, 1.14, 2.51], [4.37, 0.92, 1.89], [3.25, 3.22, 3.14], [9.26, 7.82, 6.28], [10.09, 3.44, 1.93], [6.62, 10.6, 3.12], [7.18, 1.87, 4.01], [1.51, 7.49, 0.94], [10.15, 3.38, 6.01], [9.69, 8.26, 8.49], [10.45, 4.05, 10.37], [1.29, 8.4, 9.47], [1.84, 0.09, 9.54], [2.83, 9.59, 0.52], [6.48, 1.64, 7.96], [7.5, 1.24, 10.22], [1.08, 3.22, 4.06], [0.35, 9.78, 0.35], [0.2, 4.39, 8.1], [6.72, 7.03, 5.34], [4.24, 9.66, 2.81], [1.36, 5.96, 9.76], [8.44, 0.45, 8.24], [2.55, 4.96, 7.68], [6.38, 8.11, 2.61], [6.71, 10.43, 0.89], [7.48, 6.19, 7.7], [0.99, 5.0, 5.78], [1.53, 3.2, 1.47], [1.7, 3.02, 6.71], [8.87, 10.05, 10.26], [2.78, 5.23, 0.83], [6.58, 5.76, 3.24], [9.46, 2.55, 3.96], [5.29, 7.67, 8.99]], "Zr": [[4.61, 0.12, 6.96], [8.93, 9.27, 2.08], [10.3, 1.46, 10.66], [1.95, 5.85, 3.33], [4.05, 4.41, 5.42], [8.5, 3.4, 8.38], [8.56, 5.87, 1.46], [7.53, 4.36, 5.3], [4.4, 5.08, 9.56], [1.42, 9.46, 2.87], [1.43, 9.07, 6.79], [4.49, 0.98, 10.03], [0.49, 0.92, 5.28], [7.48, 7.95, 10.3], [2.02, 2.99, 9.54], [7.01, 8.88, 7.25]]}}, "density": {"method": "The volume that VASP's r²SCAN gave after the learned potential's quench.", "known_error": "Against 31 measured amorphous metals it was 3% high on average, and its root-mean-square error in a change was 9%.", "g_per_cm3": 8.44}}